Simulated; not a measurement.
{"material": "amorphous SiO₂/largely crystalline HfO₂ with an oxide layer of In, at 3.6×10¹⁴ cations/cm²", "family": "thinner and thicker dipole layers between amorphous silica and largely crystalline hafnia", "design": {"dopant": "In", "codopant": null, "share": 50, "cations": 4}, "added_cations_1e14_per_cm2": {"In": 3.63}, "method": "Learned potentials made this structure. NEP89 quenched the two films, and PET-MAD relaxed them, and then, with every mass set to 25 u, melted the middle of the stack at 5000 K, held it at 3200 K for 4.5 ps, cooled it to 1400 K in 9 ps and then to 100 K, and relaxed it. r²SCAN at 500 eV (PAW, Γ point, dipole correction) then relaxed it for up to 12 steps, towards 0.12 eV/Å. Atoms tagged 0 stayed where the potentials put them, and those tagged 2 moved as one body. The undoped stacks' and crystalline oxides' values were calculated beforehand in the DFT code, with the same PAW files. A threshold shift is the vacuum step of a blank, which is the same stack with a layer of HfO₂, less this stack's. The blank's layer has as many cations as this one. What HSE06 adds to the blank is taken from a blank with eight. No cell was tested for whether bonds still join the silica to the hafnia.", "check_against_measurements": "At this dose the method failed its check. With La, Al and Y, mean shifts from the blank were 0.165 V off, where predicting no shift gives 0.166, though the three came out in the measured order. From the stack with no layer, which wasn't the check's zero, they were 0.05 V off. The measured values were interpolated or scaled from other doses, and the other elements and quantities are unchecked at this one. No measured shift was compared for In.", "limits": "There is no silicon channel, gate metal or fixed charge, and the layer was put at the interface by hand. The potentials have no explicit long-range electrostatics. PET-MAD's energies favour large dipoles more than r²SCAN's do, so it probably exaggerates differences between layers. The slab's free faces can set its gap. The melt's height is fixed by an assumed volume for each oxide, which the added thickness mostly repeats.", "note": "This is one small glass. Its step scatters from glass to glass by 0.6 to 1.2 V, depending on the layer, so only the mean of many is a prediction. A state's shares are as the DFT code divides it among the atoms, and another division would give other shares.", "zero_of_the_shifts": "The blank only adds HfO₂ to HfO₂, which should shift nothing, yet its vacuum step lies 0.21 ± 0.05 V from that of the stack with no layer, for an unknown cause. So the zero of these shifts is unsure by about that much, and those from the blank were mostly more negative than the measured ones. This layer's mean shift is negative from the blank and positive from the stack with no layer, so the calculation doesn't show which way it moves a threshold.", "threshold_shift_of_all_cells_V": {"mean": -0.152, "standard_error": 0.062, "cells": 127, "mean_from_the_stack_with_no_layer": 0.06}, "r2SCAN": {"vacuum_step_hafnia_less_silica_eV": -1.378, "slab_gap_eV": 3.655, "highest_filled_state_shares": {"O": 0.95, "Si": 0.01, "Hf": 0.04, "In": 0.0}, "lowest_empty_state_shares": {"O": 0.52, "Si": 0.03, "Hf": 0.11, "In": 0.34}, "threshold_shift_V": -0.501, "largest_force_left_eV_per_angstrom": 0.074, "dopants": {"In": {"effective_coordination_number": 5.0, "oxygen_bond_angstrom": 2.139, "share_of_its_oxygens_on_Si": 0.47, "share_of_its_oxygens_on_Hf": 0.53}}, "Si_O_Si_bridges": 43, "oxygens_on_one_Si": 10, "O_O_bonds": 0}, "structure_from_the_learned_potentials": {"cell_angstrom": [10.5, 10.5, 28.0], "elements": "O Si Si O O Si Si O O Si O O O O O O Si Si O O O O O Si O O O O O Si O O Si Si Si O O O O O Si O Si O O Si O Si O O O O O O Si Si Si O Si O Si O O O O O Si Si Si O O O O O Hf O O O O O Hf O Hf O Hf O O O O Hf O O O O O Hf O Hf Hf O Hf O O Hf Hf O O O O Hf O O Hf O O Hf Hf O Hf Hf O Hf Hf O O O Hf O O O O Hf O Hf O O Hf Hf O O O O O O In O In In In O O O O O", "tags": "1000100101101101111100110000111110100111001011001001100111001011001001112222122121212212112222211222212112121122122112121111112121122112221111111111111111", "positions_angstrom": [[1.758, 4.814, 10.164], [0.858, 0.258, 6.679], [0.683, 7.931, 6.331], [0.767, 7.976, 7.962], [6.424, 3.76, 14.701], [5.648, 7.048, 6.586], [1.409, 3.101, 6.744], [5.547, 7.785, 11.95], [6.904, 7.275, 5.534], [2.976, 2.088, 12.263], [3.541, 9.41, 12.186], [8.52, 2.298, 8.207], [4.501, 2.067, 12.656], [7.628, 1.863, 13.261], [2.857, 6.079, 8.051], [2.033, 0.784, 12.738], [4.435, 6.523, 11.965], [7.762, 3.347, 13.97], [10.083, 8.44, 9.896], [1.813, 9.521, 10.35], [10.346, 3.455, 6.486], [1.143, 9.414, 5.797], [2.478, 3.441, 13.108], [9.84, 9.768, 13.285], [4.306, 6.373, 5.93], [8.108, 4.556, 6.985], [7.948, 8.412, 7.618], [8.141, 2.042, 5.734], [9.183, 0.144, 12.074], [7.977, 2.842, 9.651], [9.755, 6.041, 11.311], [3.693, 6.679, 10.507], [6.602, 8.756, 11.141], [8.178, 8.204, 5.998], [7.716, 0.856, 12.002], [1.36, 10.481, 8.202], [1.685, 6.778, 5.803], [2.495, 2.174, 10.715], [6.298, 9.288, 9.627], [3.535, 6.885, 13.292], [8.206, 0.493, 6.287], [6.148, 6.028, 7.734], [9.435, 4.505, 11.771], [6.993, 0.261, 7.382], [2.682, 8.853, 15.05], [2.023, 9.752, 11.927], [1.627, 2.932, 8.331], [8.802, 3.104, 6.81], [0.749, 9.106, 12.731], [5.395, 8.51, 7.315], [6.852, 3.969, 9.236], [9.16, 3.613, 10.44], [5.068, 5.09, 12.106], [9.749, 0.4, 6.801], [2.838, 5.842, 6.457], [2.398, 3.368, 9.661], [9.118, 7.143, 10.255], [7.928, 7.875, 11.076], [6.639, 9.308, 8.05], [1.596, 1.596, 6.111], [1.022, 3.598, 13.875], [2.412, 4.269, 6.171], [6.664, 10.095, 12.081], [7.477, 1.618, 10.582], [9.667, 7.594, 5.808], [8.064, 9.692, 5.292], [3.118, 5.542, 9.538], [0.899, 9.18, 9.052], [7.376, 5.182, 8.302], [8.432, 6.183, 9.093], [0.069, 3.66, 12.565], [3.859, 4.072, 9.35], [4.588, 6.624, 20.896], [4.258, 8.374, 22.707], [3.109, 10.124, 22.281], [7.066, 4.874, 22.661], [5.955, 4.895, 19.089], [9.511, 8.377, 22.704], [7.109, 10.128, 20.702], [0.788, 4.987, 14.694], [0.445, 1.374, 21.175], [3.329, 7.078, 17.238], [5.702, 4.874, 21.183], [5.562, 3.025, 17.223], [3.112, 3.124, 22.279], [1.814, 4.88, 22.657], [0.999, 2.305, 14.848], [7.115, 6.618, 20.7], [3.669, 1.073, 15.563], [4.568, 1.222, 17.339], [4.585, 3.124, 20.888], [4.584, 10.127, 20.897], [9.836, 6.628, 20.891], [1.813, 1.374, 22.647], [9.51, 4.88, 22.708], [1.765, 10.284, 18.573], [1.006, 8.413, 18.958], [8.365, 6.625, 22.284], [5.7, 1.376, 21.186], [9.508, 1.37, 22.703], [8.364, 3.125, 22.289], [8.919, 3.242, 15.174], [1.86, 3.128, 20.695], [1.524, 3.173, 18.59], [9.784, 5.022, 16.344], [7.115, 3.125, 20.703], [5.994, 10.218, 17.1], [9.836, 3.128, 20.899], [0.563, 1.353, 19.14], [9.798, 1.508, 16.166], [9.83, 10.124, 20.886], [7.069, 8.374, 22.653], [7.948, 8.393, 15.684], [1.86, 10.122, 20.694], [1.864, 6.624, 20.695], [7.087, 3.171, 18.558], [7.258, 6.536, 18.542], [4.254, 1.379, 22.707], [4.906, 8.366, 17.269], [3.112, 6.623, 22.282], [3.578, 9.806, 17.886], [1.959, 0.292, 14.975], [1.785, 6.492, 18.511], [0.773, 6.341, 16.787], [2.899, 4.673, 18.287], [8.596, 10.264, 16.429], [0.451, 4.878, 21.18], [0.137, 3.203, 17.125], [1.817, 8.376, 22.651], [8.401, 1.732, 17.892], [8.324, 4.817, 17.948], [8.363, 10.124, 22.283], [7.066, 1.379, 22.662], [7.537, 10.366, 18.298], [5.755, 8.202, 19.056], [4.256, 4.87, 22.702], [0.449, 8.378, 21.176], [5.698, 8.376, 21.183], [2.976, 1.744, 18.375], [6.071, 1.336, 19.064], [0.546, 4.957, 19.122], [10.32, 0.237, 14.489], [8.05, 8.326, 17.906], [5.98, 6.546, 17.044], [2.362, 6.542, 15.185], [3.704, 4.918, 15.318], [4.618, 4.93, 17.161], [4.662, 3.908, 13.724], [4.49, 8.752, 13.816], [8.183, 4.434, 12.818], [0.981, 0.338, 16.748], [5.904, 8.452, 15.262], [8.629, 6.546, 15.823], [8.801, 8.722, 13.935]]}, "structure_after_r2SCAN": {"cell_angstrom": [10.5, 10.5, 28.0], "elements": "O Si Si O O Si Si O O Si O O O O O O Si Si O O O O O Si O O O O O Si O O Si Si Si O O O O O Si O Si O O Si O Si O O O O O O Si Si Si O Si O Si O O O O O Si Si Si O O O O O Hf O O O O O Hf O Hf O Hf O O O O Hf O O O O O Hf O Hf Hf O Hf O O Hf Hf O O O O Hf O O Hf O O Hf Hf O Hf Hf O Hf Hf O O O Hf O O O O Hf O Hf O O Hf Hf O O O O O O In O In In In O O O O O", "tags": "1000100101101101111100110000111110100111001011001001100111001011001001112222122121212212112222211222212112121122122112121111112121122112221111111111111111", "positions_angstrom": [[1.932, 4.769, 10.194], [0.858, 0.258, 6.679], [0.683, 7.931, 6.331], [0.767, 7.976, 7.962], [6.59, 3.855, 14.6], [5.648, 7.048, 6.586], [1.409, 3.101, 6.744], [5.659, 7.811, 11.912], [6.904, 7.275, 5.534], [3.172, 2.11, 12.142], [3.72, 9.499, 12.03], [8.52, 2.298, 8.207], [4.688, 2.079, 12.564], [7.791, 1.893, 13.251], [2.857, 6.079, 8.051], [2.191, 0.835, 12.62], [4.562, 6.545, 11.908], [7.921, 3.417, 13.879], [10.084, 8.498, 9.878], [1.902, 9.465, 10.289], [10.346, 3.455, 6.486], [1.143, 9.414, 5.797], [2.656, 3.487, 12.937], [10.02, 9.868, 13.185], [4.306, 6.373, 5.93], [8.108, 4.556, 6.985], [7.948, 8.412, 7.618], [8.141, 2.042, 5.734], [9.322, 0.211, 11.972], [8.002, 2.866, 9.638], [9.896, 6.065, 11.199], [3.857, 6.666, 10.432], [6.714, 8.784, 11.127], [8.178, 8.204, 5.998], [7.836, 0.891, 11.983], [1.36, 10.481, 8.202], [1.685, 6.778, 5.803], [2.731, 2.133, 10.585], [6.356, 9.308, 9.633], [3.638, 6.987, 13.189], [8.206, 0.493, 6.287], [6.148, 6.028, 7.734], [9.574, 4.532, 11.652], [6.993, 0.261, 7.382], [2.894, 9.009, 14.912], [2.182, 9.792, 11.831], [1.627, 2.932, 8.331], [8.802, 3.104, 6.81], [0.919, 9.168, 12.666], [5.395, 8.51, 7.315], [6.852, 3.969, 9.236], [9.229, 3.644, 10.342], [5.202, 5.122, 12.075], [9.749, 0.4, 6.801], [2.838, 5.842, 6.457], [2.53, 3.352, 9.579], [9.168, 7.157, 10.207], [8.01, 7.87, 11.078], [6.639, 9.308, 8.05], [1.596, 1.596, 6.111], [1.199, 3.68, 13.705], [2.412, 4.269, 6.171], [6.803, 10.109, 12.09], [7.519, 1.66, 10.592], [9.667, 7.594, 5.808], [8.064, 9.692, 5.292], [3.236, 5.525, 9.5], [0.899, 9.18, 9.052], [7.376, 5.182, 8.302], [8.431, 6.196, 9.078], [0.226, 3.686, 12.41], [3.964, 4.068, 9.193], [4.809, 6.82, 20.713], [4.479, 8.569, 22.524], [3.33, 10.319, 22.098], [7.287, 5.07, 22.477], [6.17, 5.09, 18.91], [9.732, 8.572, 22.521], [7.33, 10.323, 20.518], [0.948, 5.084, 14.493], [0.666, 1.57, 20.991], [3.55, 7.229, 17.07], [5.923, 5.069, 20.999], [5.747, 3.201, 17.069], [3.333, 3.319, 22.095], [2.035, 5.075, 22.474], [1.185, 2.419, 14.71], [7.336, 6.814, 20.516], [3.848, 1.272, 15.392], [4.773, 1.395, 17.153], [4.806, 3.32, 20.704], [4.805, 10.322, 20.713], [10.057, 6.823, 20.708], [2.034, 1.57, 22.464], [9.731, 5.075, 22.524], [1.983, 10.468, 18.404], [1.222, 8.594, 18.783], [8.586, 6.82, 22.101], [5.921, 1.572, 21.002], [9.729, 1.565, 22.519], [8.584, 3.321, 22.106], [9.102, 3.373, 15.05], [2.081, 3.324, 20.511], [1.75, 3.359, 18.416], [9.995, 5.15, 16.186], [7.336, 3.32, 20.519], [6.204, 10.395, 16.925], [10.057, 3.324, 20.715], [0.779, 1.543, 18.962], [9.994, 1.648, 16.032], [10.05, 10.32, 20.703], [7.29, 8.569, 22.469], [8.128, 8.545, 15.573], [2.081, 10.317, 20.51], [2.085, 6.819, 20.511], [7.285, 3.347, 18.382], [7.492, 6.706, 18.36], [4.475, 1.574, 22.523], [5.104, 8.544, 17.094], [3.333, 6.819, 22.099], [3.784, 9.988, 17.697], [2.153, 0.415, 14.85], [1.995, 6.676, 18.333], [1.01, 6.477, 16.586], [3.126, 4.865, 18.168], [8.793, 10.417, 16.285], [0.672, 5.074, 20.996], [0.357, 3.366, 16.962], [2.038, 8.572, 22.468], [8.596, 1.905, 17.731], [8.532, 4.964, 17.793], [8.584, 10.319, 22.1], [7.287, 1.574, 22.478], [7.726, 10.548, 18.146], [5.951, 8.386, 18.877], [4.477, 5.065, 22.518], [0.67, 8.573, 20.993], [5.919, 8.571, 20.999], [3.186, 1.917, 18.195], [6.269, 1.517, 18.892], [0.748, 5.154, 18.929], [10.505, 0.364, 14.356], [8.257, 8.515, 17.783], [6.215, 6.73, 16.864], [2.538, 6.628, 15.018], [3.855, 4.99, 15.206], [4.832, 5.124, 17.013], [4.8, 3.907, 13.672], [4.663, 8.874, 13.678], [8.332, 4.474, 12.705], [1.169, 0.474, 16.601], [6.087, 8.614, 15.115], [8.854, 6.719, 15.765], [8.992, 8.82, 13.833]]}, "run_times": ["melt and quench of 2 cells with the learned potential PET-MAD, 64 runs (154 atoms): 1,990 to 5,156 s each on 4 vCPUs (AMD EPYC, Intel Xeon).", "r²SCAN relaxation, 127 runs (154 atoms): 94 to 569 s each on 16 vCPUs (AMD EPYC, Intel Xeon).", "HSE06 single point, 4 runs (154 atoms): 332 to 412 s each on 16 vCPUs (AMD EPYC)."]}